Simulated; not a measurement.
{"formula": "YGa3Br6", "space_group": "P2_1/c", "property": "Bader charges", "method": {"name": "r²SCAN+rVV10, with Bader's analysis of the density", "program": "our DFT code", "known_error": "In our tests on over 100 crystals, our DFT code's and VASP's mean charges of an element differed by 0.01 e in the median, and by about 0.3 e at most, in perchlorates, where our DFT code's match a calculation with all the electrons."}, "notes": ["A Bader charge is not an oxidation state: in a salt it's usually smaller, and in an alloy it also counts how the atoms share the space.", "Our own script averages the atoms' charges, and gives any maximum of the density on a bond between two like atoms of a non-metal or metalloid to those atoms.", "The remaining notes are on the crystal's structure and ground state.", "The gap of a halide in r²SCAN+rVV10 is typically 25 to 35% too narrow, by our tests."], "structure": {"cell": {"a": 7.172, "b": 8.121, "c": 12.397, "beta": 121.37}, "sites": [["Y", "2a", 0, 0, 0], ["Ga", "2d", 0.5, 0, 0.5], ["Ga", "4e", 0.2973, 0.0848, 0.7635], ["Br", "4e", 0.0792, 0.0569, 0.2429], ["Br", "4e", 0.219, 0.6995, 0.0738], ["Br", "4e", 0.3844, 0.1634, 0.0579]], "relaxed_in": "r²SCAN+rVV10", "starting_structure": "a calculated one from the Alexandria database"}, "values": {"mean_charges_e": {"Y": 2.08, "Ga": 0.69, "Br": -0.69}, "mean_basin_volumes_Å3": {"Y": 14.8, "Ga": 24.0, "Br": 36.9}}, "ground_state": {"method": "r²SCAN+rVV10", "program": "our DFT code", "energy_above_hull_meV_per_atom": 90, "magnetic_order": "none"}, "run_times": {"this_property": ["Our DFT code, r²SCAN+rVV10 single point with Bader charges (20 atoms, 72 k-points): 25 s on 16 vCPUs (Intel Xeon)."]}}